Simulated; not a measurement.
{"formula": "LaMg3Sn2", "space_group": "C2/m", "property": "plasma frequency and Fermi velocity", "method": {"name": "r²SCAN", "program": "The DFT code and BoltzTraP2 26.3.1", "known_error": "In our tests on 28 metals, its plasma frequencies missed the measured ones by 13% in the median and were mostly too high, most of all in the magnets Fe and FeSn, at 1.7 and 2.6 times the measured."}, "notes": ["BoltzTraP2 interpolated the bands from 1403 irreducible k-points. The sums over the Fermi surface are at 300 K, without spin–orbit coupling. The plasma frequency is Drude's, unscreened. All electrons are taken to have one mean free path λ, which isn't calculated. Correlations that make electrons heavier are left out."], "structure": {"cell": {"a": 17.602, "b": 4.615, "c": 8.693, "beta": 117.59}, "sites": [["La", "4i", 0.1406, 0, 0.0572], ["Mg", "4i", 0.0519, 0, 0.3934], ["Mg", "4i", 0.3087, 0, 0.5353], ["Mg", "4i", 0.4036, 0, 0.3189], ["Sn", "4i", 0.2102, 0, 0.7334], ["Sn", "4i", 0.4804, 0, 0.8212]], "relaxed_in": "r²SCAN", "starting_structure": "a calculated one from the Alexandria database"}, "values": {"plasma_frequency_eV": 2.72, "rms_fermi_velocity_1e5_m_per_s": 4.02, "resistivity_times_mean_free_path_1e-16_ohm_m2": 29.9, "lowest_plasma_frequency_eV": 2.27, "highest_plasma_frequency_eV": 3.13, "resistivity_times_mean_free_path_along_best_axis_1e-16_ohm_m2": 23.4, "resistivity_times_mean_free_path_along_worst_axis_1e-16_ohm_m2": 41.6}, "ground_state": {"method": "r²SCAN", "program": "dft", "energy_above_hull_meV_per_atom": 83, "magnetic_order": "none"}, "notes_on_the_results": {"notes": ["The plasma frequency is 3.13 eV at 3° from c, 2.69 along b and 2.27 at 3° from the normal to the bc plane, with a root mean square of 2.72. On their own k-mesh, these sums have 0.46 states per eV and atom at the Fermi level.", "The resistivity times λ is 23.4 × 10⁻¹⁶ Ω m² at 5° from c, 29.7 along b and 41.6 at 5° from the normal to the bc plane, with a harmonic mean of 29.9."]}, "run_times": {"this_property": ["r²SCAN single point with band energies, 7 runs (12 atoms, 144 k-points): from 14 s (bands at 72 k-points) to 2.2 min (bands at 1,403 k-points) on 16 vCPUs, summing to 4.9 min.", "BoltzTraP2, band interpolation and Boltzmann transport, 4 runs (12 atoms, 5 bands): from 3 s (72 irreducible k-points) to 9 s (1,403 irreducible k-points) on 4 vCPUs (Intel Xeon), summing to 19 s.", "Together these used 80 vCPU-minutes."]}}